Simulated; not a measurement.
{"property": "core-level binding energies and their shifts (XPS)", "surface": "hydroxylated α-Al₂O₃(0001), with 15.3 bridging OH per nm²", "species": "What this step leaves on the surface.", "step": "Co-reactant's ligand exchange, on hydroxylated α-Al₂O₃(0001), with 15.3 bridging OH per nm²: first AlH₃(NEtMe₂) binds at O–H and loses H as H₂; and in this step H₂O replaces the grafted group's H with OH, releasing H₂", "equation": "O–AlH₂(NEtMe₂)* + H₂O → O–AlH(OH)(NEtMe₂)* + H₂", "notation": "A star marks what is bound to the surface. The atoms before a grafted atom count the surface's hydrogens that its ligands have taken, and it may be bonded to more. NEtMe₂ is ethyldimethylamine.", "molecules": ["AlH₃(NEtMe₂), (ethyldimethylamine)trihydridoaluminium (DMEAA)", "H₂O, water", "H₂, hydrogen"], "structure_from": "r²SCAN+rVV10 in our DFT code relaxed it, after a search with a learned potential. In that functional the step's energy is -1.35 eV, where a negative one is downhill. That doesn't show that the step occurs, and the product may have lower forms.", "series": ["Core levels after a step on several surfaces: first AlH₃(NEtMe₂) binds at X–H and loses H as H₂; and in this step H₂O replaces the grafted group's H with OH, releasing H₂, changing the surface", "Core levels after a step on hydroxylated α-Al₂O₃(0001), with 15.3 bridging OH per nm²: first a precursor of Al binds at O–H and loses H as H₂; and in this step H₂O replaces the grafted group's H with OH, releasing H₂, changing the rest of the precursor"], "slab": "The slab was cut from the bulk crystal, with 4 Al–O₃–Al layers, of which the lowest is held. Each outer Al was replaced by three H. Its back is bare and relaxed. Here its cell has 50 Al, 85 O, 33 H, 4 C and N in all, on 1.37 nm², which makes 0.73 of the added species per nm².", "definition": "A binding energy is the energy that takes one electron out of that atom's core shell, with the other electrons relaxed and the nuclei held, as in the main line of an X-ray photoelectron spectrum (XPS). It counts from the clean face's vacuum level, with the substrate's own lines held where they are on the clean face, as spectra are aligned in practice. A measured spectrum counts from the sample's Fermi level, and so lies several eV lower, so it's the distances between the lines here, the substrate's included, that compare with one. A shift is this line less the other, so that a positive one is a higher binding energy. Its initial-state part is the change in the depth of the shell's Kohn–Sham level without a hole, and its final-state part is the rest, which is negative where the hole is better screened. Satellites, multiplets and vibrations are left out.", "method": "Plane-wave PAW DFT in VASP 6.6.1, in r²SCAN, HSE06 and PBEsol, all on that one structure, with a cutoff of 450 eV, real-space projectors, Gaussian smearing of 0.05 eV, the Γ point, and the Coulomb kernel cut off across the vacuum. The PAW files are Al_GW, O, H, C and N_GW. Each energy is the difference of two self-consistent total energies, with and without the hole (ΔSCF). The hole is spherical and has no spin, and the rest of the core is frozen. The runs have no spin. The electron leaves the slab. Our own classical correction turns the thin slab, with a hole in every cell, into a thick solid with one hole. It treats the hole as a charge in a layered dielectric (after Komsa and Pasquarello, Phys. Rev. Lett. 110, 095505, 2013), whose permittivity is the slab's own answer to a field in r²SCAN. With a hole the bands' fillings are held, with few or no empty bands, so VASP's warnings of too few bands and of their order are expected. The energy is minimised until a step gains under 3 meV, or for at most 16 steps (twice, if those still gain over 30), in PBEsol from the ground state's orbitals, and then in each other functional from the last one's. That aims at the state which grows out of the ground state, though where the hole pulls an empty level down, electrons can drift into it. Charges are Bader's, from critic2, and count the hole's own. They're only a rough guide to a shift, since a hole makes its atom's basin swell, and the border between two atoms of one element moves easily. So a species' gain of Bader electrons overstates what the hole draws from the slab, most of all where its atom is bonded to the surface. A bond here is a distance within about 0.4 Å of the sum of two covalent radii. For H that is 0.3 Å, so a line's fragment may be named without an H that bridges to the surface.", "scale": "The calculation gives only differences, so each functional is made to match one measured line of each element, which no shift depends on: Al 2p3/2 at 72.7 eV from the Fermi level in aluminium (as given by Preobrajenski et al., 2021), with HSE06 made to match r²SCAN on AlCl3 gas instead; O 1s at 539.9 eV in H2O gas (as given by Ozaki et al., 2016); N 1s at 405.52 eV in NH3 gas (as given by Jana and Herbert, 2023); C 1s at 290.84 eV in CH4 gas (as given by Wang and Chong, 2025). ", "known_errors": "Our lab check was on OH, water and small molecules on oxides, half of them on TiO₂. r²SCAN missed 14 measured shifts between two lines of one element in one sample by 0.30 eV on average, or 11% of their mean size (HSE06 by 0.31 eV and PBEsol by 0.29 eV), and by 1.1 at most, and had the right sign in 14 of the 14 of 0.2 eV or more. It missed 4 distances between lines of unlike elements by 0.34 eV on average, or 0.16% (HSE06 by 0.26 eV and PBEsol by 0.53 eV), and by 0.5 at most. That met our own marks. It had no case like this one, with such a species on this sort of substrate, so these values' errors may be larger. The scale of Al is set in a metallic crystal, and carries over to other materials less well. On such scales r²SCAN's binding energies of gases were off from measurements by -0.1 to +0.1 eV for Sn, -1.2 to -0.3 eV for Ti, -1.1 to -0.3 eV for Cr, +0.3 to +0.4 eV for Fe and +0.2 to +0.9 eV for Co (at most 0.3%), and no other element was tested. A distance between such a line and another element's has that error too, and shifts between like compounds should be surer. On the molecules by which we chose the PAW files, r²SCAN's shifts differed on average from those of all-electron PySCF, whose whole core relaxes, by 0.15 eV for Al (6%; 6 molecules; 0.09 eV in the final-state part alone), 0.03 eV for O (2%; 8 molecules; 0.05 eV in the final-state part alone), 0.04 eV for N (1%; 8 molecules; 0.02 eV in the final-state part alone) and 0.05 eV for C (1%; 10 molecules; 0.03 eV in the final-state part alone). In tests on a few insulators and semiconductors, a line moved by 0.03 eV on average and 0.16 at most with the holes twice as far apart, at the same coverage (21 holes, in PBEsol); by 0.03 eV on average and 0.10 at most with a thicker slab (9 holes, in PBEsol); by 0.01 eV on average and 0.08 at most with a finer k-mesh (15 holes, in PBEsol); by 0.03 eV on average and 0.13 at most with a cutoff of 600 eV and exact projectors (9 holes, in r²SCAN). Between our thin slabs of one compound, the distance of the substrate's own lines from each other varies by up to about 0.4 eV (0.7 in SrTiO₃). No shift of a surface species from a free molecule was checked against measurements, and such a one also has the error of the face's vacuum level. The lines are for this coverage, and include the field of the species in the other cells. In three PBEsol tests outside metals, a quarter of the coverage moved a line by 0.14 to 0.37 eV, or 14 to 27% of the species' change to the vacuum level. A line also depends on its structure: bonds 0.02 Å shorter moved one molecule's Hf 4f by 0.22 eV.", "doubts_on_the_structure": ["Each line's atom is described by its bonds in the structure that was used."], "substrate": {"about": "Its own lines are of a hole on one atom near the clean slab's middle, which is only 4 Å under its outermost atoms, moved by their initial-state shifts to the mean of that element's atoms there.", "binding_energy_eV": {"Al 2p3/2": {"r²SCAN": 77.52, "HSE06": 77.42, "PBEsol": 77.28}, "O 1s": {"r²SCAN": 534.24, "HSE06": 534.16, "PBEsol": 534.34}}, "standard_deviation_of_those_atoms'_levels_in_r²SCAN_eV": {"Al": 0.13, "O": 0.04}, "electronic_permittivity_in_the_slab's_middle_in_r²SCAN": 3.1, "change_of_the_vacuum_level_from_the_clean_face's_in_r²SCAN_eV": 0.24}, "lines": [{"line": "Al 2p3/2", "atom": "Al1", "which_is": "Al in C4H13AlNO, bonded to H, O and N, and to 3 O of the surface", "atoms_like_it_with_itself": 1, "bond_lengths_ang": {"H": [1.65], "O": [1.85], "N": [2.2], "surface O": [1.86, 1.98, 2.1]}, "height_over_the_clean_face's_outermost_heavy_atom_ang": 1.4, "binding_energy_eV": {"r²SCAN": 77.37, "HSE06": 77.31, "PBEsol": 77.17}, "shifts": [{"from": "the substrate's own line", "eV": {"r²SCAN": -0.15, "HSE06": -0.11, "PBEsol": -0.11}, "initial-state_part_in_r²SCAN_eV": -0.23, "final-state_part_in_r²SCAN_eV": 0.08}, {"from": "free AlH3(NEtMe2)'s Al bonded to 3 H and N", "eV": {"r²SCAN": -1.04, "HSE06": -1.05, "PBEsol": -1.18}, "initial-state_part_in_r²SCAN_eV": -0.15, "final-state_part_in_r²SCAN_eV": -0.89}], "in_r²SCAN": {"bader_charge_without_and_with_the_hole_e": [2.45, 2.72], "species'_gain_of_bader_electrons_with_the_hole": 0.28, "correction_for_the_hole's_images_already_included_eV": 2.42}}, {"line": "O 1s", "atom": "O2", "which_is": "O in C4H13AlNO, bonded to H and Al", "atoms_like_it_with_itself": 1, "bond_lengths_ang": {"H": [0.96], "Al": [1.85]}, "hydrogen_bonds": ["accepted from O, 1.88 Å from the H"], "height_over_the_clean_face's_outermost_heavy_atom_ang": 2.2, "binding_energy_eV": {"r²SCAN": 534.86, "HSE06": 534.77, "PBEsol": 534.93}, "shifts": [{"from": "the substrate's own line", "eV": {"r²SCAN": 0.62, "HSE06": 0.61, "PBEsol": 0.59}, "initial-state_part_in_r²SCAN_eV": -0.18, "final-state_part_in_r²SCAN_eV": 0.8}, {"from": "free H2O's O bonded to 2 H", "eV": {"r²SCAN": -5.04, "HSE06": -5.13, "PBEsol": -4.97}, "initial-state_part_in_r²SCAN_eV": -2.49, "final-state_part_in_r²SCAN_eV": -2.55}], "in_r²SCAN": {"bader_charge_without_and_with_the_hole_e": [-1.42, -0.83], "species'_gain_of_bader_electrons_with_the_hole": 0.13, "correction_for_the_hole's_images_already_included_eV": 2.5}}, {"line": "N 1s", "atom": "N3", "which_is": "N in C4H13AlNO, bonded to 3 C and Al", "atoms_like_it_with_itself": 1, "bond_lengths_ang": {"C": [1.48, 1.48, 1.49], "Al": [2.2]}, "height_over_the_clean_face's_outermost_heavy_atom_ang": 2.9, "binding_energy_eV": {"r²SCAN": 404.16, "HSE06": 404.22, "PBEsol": 404.29}, "shifts": [{"from": "free AlH3(NEtMe2)'s N bonded to 3 C and Al", "eV": {"r²SCAN": -2.17, "HSE06": -2.18, "PBEsol": -2.18}, "initial-state_part_in_r²SCAN_eV": -1.33, "final-state_part_in_r²SCAN_eV": -0.84}], "in_r²SCAN": {"bader_charge_without_and_with_the_hole_e": [-1.17, -1.17], "species'_gain_of_bader_electrons_with_the_hole": 0.1, "correction_for_the_hole's_images_already_included_eV": 2.63}}, {"line": "C 1s", "atom": "C4", "which_is": "C in C4H13AlNO, bonded to 3 H and N", "atoms_like_it_with_itself": 2, "bond_lengths_ang": {"H": [1.09, 1.09, 1.1], "N": [1.48]}, "height_over_the_clean_face's_outermost_heavy_atom_ang": 2.8, "binding_energy_eV": {"r²SCAN": 289.8, "HSE06": 289.82, "PBEsol": 289.76}, "shifts": [{"from": "free AlH3(NEtMe2)'s C bonded to 3 H and N", "eV": {"r²SCAN": -2.19, "HSE06": -2.2, "PBEsol": -2.21}, "initial-state_part_in_r²SCAN_eV": -1.3, "final-state_part_in_r²SCAN_eV": -0.89}], "in_r²SCAN": {"bader_charge_without_and_with_the_hole_e": [0.26, -0.8], "species'_gain_of_bader_electrons_with_the_hole": 0.09, "range_of_the_like_atoms'_initial-state_shifts_from_this_one_eV": [0.0, 0.06], "correction_for_the_hole's_images_already_included_eV": 2.6}}, {"line": "C 1s", "atom": "C5", "which_is": "C in C4H13AlNO, bonded to 2 H, N and C", "atoms_like_it_with_itself": 1, "bond_lengths_ang": {"H": [1.09, 1.1], "N": [1.49], "C": [1.52]}, "height_over_the_clean_face's_outermost_heavy_atom_ang": 2.9, "binding_energy_eV": {"r²SCAN": 290.05, "HSE06": 290.08, "PBEsol": 290.05}, "shifts": [{"from": "free AlH3(NEtMe2)'s C bonded to 2 H, N and C", "eV": {"r²SCAN": -2.02, "HSE06": -2.02, "PBEsol": -2.03}, "initial-state_part_in_r²SCAN_eV": -1.14, "final-state_part_in_r²SCAN_eV": -0.88}], "in_r²SCAN": {"bader_charge_without_and_with_the_hole_e": [0.37, -0.78], "species'_gain_of_bader_electrons_with_the_hole": 0.09, "correction_for_the_hole's_images_already_included_eV": 2.6}}, {"line": "C 1s", "atom": "C6", "which_is": "C in C4H13AlNO, bonded to 3 H and C", "atoms_like_it_with_itself": 1, "bond_lengths_ang": {"H": [1.09, 1.09, 1.1], "C": [1.52]}, "height_over_the_clean_face's_outermost_heavy_atom_ang": 3.0, "binding_energy_eV": {"r²SCAN": 289.14, "HSE06": 289.14, "PBEsol": 289.12}, "shifts": [{"from": "free AlH3(NEtMe2)'s C bonded to 3 H and C", "eV": {"r²SCAN": -1.83, "HSE06": -1.84, "PBEsol": -1.85}, "initial-state_part_in_r²SCAN_eV": -0.96, "final-state_part_in_r²SCAN_eV": -0.87}], "in_r²SCAN": {"bader_charge_without_and_with_the_hole_e": [-0.02, -1.12], "species'_gain_of_bader_electrons_with_the_hole": 0.07, "correction_for_the_hole's_images_already_included_eV": 2.6}}, {"line": "O 1s", "atom": "O7", "which_is": "surface O bonded to H and 2 Al, and to Al of the species", "atoms_like_it_with_itself": 2, "bond_lengths_ang": {"H": [0.98], "Al": [1.83, 2.01], "species Al": [1.98]}, "hydrogen_bonds": ["donated to O, 2.05 Å from the H", "donated to O, 2.02 Å from the H"], "height_over_the_clean_face's_outermost_heavy_atom_ang": -0.1, "binding_energy_eV": {"r²SCAN": 535.87, "HSE06": 535.79, "PBEsol": 535.85}, "shifts": [{"from": "the substrate's own line", "eV": {"r²SCAN": 1.63, "HSE06": 1.63, "PBEsol": 1.51}, "initial-state_part_in_r²SCAN_eV": 0.98, "final-state_part_in_r²SCAN_eV": 0.65}], "in_r²SCAN": {"bader_charge_without_and_with_the_hole_e": [-1.56, -0.97], "range_of_the_like_atoms'_initial-state_shifts_from_this_one_eV": [0.0, 0.26], "correction_for_the_hole's_images_already_included_eV": 2.25}}, {"line": "O 1s", "atom": "O8", "which_is": "surface O bonded to 2 Al, and to Al of the species", "atoms_like_it_with_itself": 1, "bond_lengths_ang": {"Al": [1.79, 1.9], "species Al": [1.86]}, "hydrogen_bonds": ["accepted from O, 2.10 Å from the H"], "height_over_the_clean_face's_outermost_heavy_atom_ang": 0.0, "binding_energy_eV": {"r²SCAN": 533.47, "HSE06": 533.38, "PBEsol": 533.6}, "shifts": [{"from": "the substrate's own line", "eV": {"r²SCAN": -0.77, "HSE06": -0.77, "PBEsol": -0.74}, "initial-state_part_in_r²SCAN_eV": -0.96, "final-state_part_in_r²SCAN_eV": 0.19}], "in_r²SCAN": {"bader_charge_without_and_with_the_hole_e": [-1.64, -0.93], "correction_for_the_hole's_images_already_included_eV": 2.28}}], "agreement_of_the_functionals": {"shifts_whose_sign_they_agree_on": 10, "shifts_whose_sign_they_disagree_on": 0, "their_mean_span": "0.06 eV, or 3% of the shifts' mean size"}, "clean_face's_top_atoms'_binding_energies_in_r²SCAN_eV": ["O bonded to H and 2 Al, 0.0 Å deep: 535.89", "Al bonded to 6 O, 0.9 Å deep: 77.47", "Al bonded to 6 O, 1.2 Å deep: 77.80", "O bonded to 4 Al, 2.2 Å deep: 534.48"], "structure": {"about": "In Å, with z along the outward normal. The atoms with lines are numbered, and the rest of the species and the slab's nearest atoms follow.", "cell_ang": [[12.576, 0.0, 0.0], [-6.288, 10.891, 0.0], [0.0, 0.0, 22.0]], "atoms": ["Al1 0.00 0.00 0.00", "O2 0.11 -1.67 0.79", "N3 -1.49 0.51 1.54", "C4 -2.63 -0.42 1.47", "C5 -2.04 1.89 1.50", "C6 -1.01 3.00 1.60", "O7 1.22 -0.62 -1.43", "O8 -0.41 1.24 -1.33", "H 1.18 0.80 0.84", "C -0.81 0.30 2.83", "H -0.31 2.96 0.77", "H -0.45 2.96 2.54", "H -1.52 3.96 1.59", "H -2.77 1.98 2.32", "H -2.59 1.98 0.56", "H -3.23 -0.19 0.60", "H -2.24 -1.44 1.41", "H -3.25 -0.32 2.37", "H -0.62 -0.76 2.95", "H -1.46 0.64 3.65", "H 0.13 0.84 2.85", "H 0.80 -1.66 1.46", "H 1.99 -0.01 -1.45", "Al 0.61 2.43 -2.18", "Al 1.58 -2.18 -2.31", "H 0.44 -3.05 -0.45", "Al -0.21 -0.05 -2.71", "H -2.49 1.49 -1.41", "H 2.30 1.91 -0.50", "O -1.29 -1.00 -1.33", "H -2.11 3.87 -0.52", "H -3.58 -2.06 -0.54", "O -3.27 0.91 -1.41", "H -4.55 2.65 -0.54", "H -0.94 -1.91 -1.35", "O 0.26 4.01 -1.36", "O -2.28 3.59 -1.42", "O 0.19 -1.69 -3.55", "O -3.98 -1.76 -1.36", "O 0.97 1.04 -3.57", "O 2.70 -1.23 -3.54", "O 0.34 -3.20 -1.41", "O 2.21 1.99 -1.46", "O 3.09 -2.65 -1.43", "O -1.80 0.32 -3.56", "O -0.71 2.94 -3.51"]}, "run_times": ["the ground state of a slab in VASP, in PBEsol and then r²SCAN and then HSE06, with its answer to a field (173 atoms): 2,483 s on 16 vCPUs (AMD EPYC).", "a core hole of a slab in VASP, in PBEsol and then r²SCAN and then HSE06, 8 runs (173 atoms): 832 to 1,548 s each on 16 vCPUs (AMD EPYC, Intel Xeon)."]}